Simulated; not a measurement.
{"formula": "BaFeSi4O10", "space_group": "P2_12_12", "property": "electric field gradients and quadrupole couplings", "method": {"name": "r²SCAN+U (U = 2.5 eV on Fe)", "program": "dft", "known_error": "In our tests on 74 crystals, none a known magnet or with a U, 83 quadrupole couplings lay typically 10% from the measured ones, but small ones can be far off, and in four salts with nearly degenerate d orbitals Fe's Mössbauer splittings were mostly 1.6 to 3 times too large."}, "notes": ["The gradients are for atoms at rest. Vzz is the tensor's principal value of largest size. A coupling is the size of eQVzz/h, for the isotope's tabulated quadrupole moment Q (Stone, IAEA, INDC(NDS)-0833, 2021). A site's number counts its element's sites in the structure's order.", "The gradients are those of the magnetic state, whose order, uneven filling of the orbitals or slight distortion can give a site a gradient or an asymmetry that the structure's symmetry forbids. Where it makes a site's atoms differ, the largest is given. An NQR line leaves out the hyperfine field of that order, which would split it.", "The remaining notes are on the crystal's structure and ground state.", "In our tests on oxides, the gap in r²SCAN with a U missed measured ones by 0.5 eV on average, and was about as often too wide as too narrow.", "r²SCAN+U can choose the wrong magnetic order, or give one to a crystal that really has none."], "caution": "Some of these results are doubtful; see the notes after them.", "values": {"sites": {"Ba": {"Vzz_1e21_V_per_m2": 13.7, "asymmetry": 0.86, "isotope": "137Ba", "quadrupole_coupling_size_MHz": 78.1, "highest_NQR_line_MHz": 43.6}, "Fe": {"Vzz_1e21_V_per_m2": 2.95, "asymmetry": 0.09}, "Si1": {"Vzz_1e21_V_per_m2": -2.9, "asymmetry": 0.33}, "Si2": {"Vzz_1e21_V_per_m2": -2.97, "asymmetry": 0.29}, "O1": {"Vzz_1e21_V_per_m2": 8.82, "asymmetry": 0.19, "Vzz_axis": "towards a neighbouring Si", "isotope": "17O", "quadrupole_coupling_size_MHz": 5.46, "highest_NQR_line_MHz": 1.63}, "O2": {"Vzz_1e21_V_per_m2": 4.99, "asymmetry": 0.41, "Vzz_axis": "towards a neighbouring Si", "isotope": "17O", "quadrupole_coupling_size_MHz": 3.09, "highest_NQR_line_MHz": 0.898}, "O3": {"Vzz_1e21_V_per_m2": 9.4, "asymmetry": 0.13, "Vzz_axis": "towards a neighbouring Si", "isotope": "17O", "quadrupole_coupling_size_MHz": 5.82, "highest_NQR_line_MHz": 1.74}, "O4": {"Vzz_1e21_V_per_m2": 5.26, "asymmetry": 0.37, "Vzz_axis": "towards a neighbouring Si", "isotope": "17O", "quadrupole_coupling_size_MHz": 3.25, "highest_NQR_line_MHz": 0.952}, "O5": {"Vzz_1e21_V_per_m2": 8.4, "asymmetry": 0.33, "Vzz_axis": "at 18° to its shortest bond (to Si)", "isotope": "17O", "quadrupole_coupling_size_MHz": 5.2, "highest_NQR_line_MHz": 1.53}}}, "structure": {"cell": {"a": 7.416, "b": 7.564, "c": 8.084}, "sites": [["Ba", "2a", 0, 0, 0.0236], ["Fe", "2b", 0, 0.5, 0.81], ["Si", "4c", 0.1846, 0.2798, 0.3279], ["Si", "4c", 0.2426, 0.6844, 0.2948], ["O", "4c", 0.0274, 0.7194, 0.2731], ["O", "4c", 0.1499, 0.2762, 0.8528], ["O", "4c", 0.1923, 0.2552, 0.5263], ["O", "4c", 0.2259, 0.6266, 0.7769], ["O", "4c", 0.2251, 0.9705, 0.7194]], "relaxed_in": "r²SCAN+U (U = 2.5 eV on Fe)", "starting_structure": "a calculated one from the Materials Project"}, "ground_state": {"method": "r²SCAN+U", "program": "dft", "energy_above_hull_meV_per_atom": 0, "magnetic_order": "ferromagnetic", "kind_of_order_is_decided_in_this_method": false}, "notes_on_the_results": {"notes": ["By Löwdin's projections, O1's p orbital along the axis of Vzz holds 1.60 electrons, and the two across it 1.81 each on average; O3's p orbital along the axis of Vzz holds 1.59 electrons, and the two across it 1.82 each on average; O5's p orbital along the axis of Vzz holds 1.59 electrons, and the two across it 1.80 each on average. These counts move charge from anions to cations, so they compare only between sites with like neighbours, and to about 0.03 electron. In our tests such counts followed large changes of a gradient, but not always those of about 10%.", "Where the asymmetry is near 1, Vzz's sign and axis say little.", "The remaining notes are on the crystal's structure and ground state.", "The magnetic order is undecided, since the lowest states are too close to rank with confidence.", "The gap depends on the order: in r²SCAN+U and on the same k-points, another state, with opposed spins and no net moment, has a gap that is 0.10 eV wider.", "The electrons with a U may settle in several states, and this is the lowest that a search found in this cell."]}, "run_times": {"this_property": ["r²SCAN+U single point with electric field gradients (32 atoms, 96 k-points, spin-polarised): 48 s on 16 vCPUs (AMD EPYC).", "r²SCAN+U single point (32 atoms, 96 k-points, spin-polarised): 62 s on 16 vCPUs (AMD EPYC).", "Together these used 29 vCPU-minutes."]}}